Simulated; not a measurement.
{"formula": "Pd3In2S2", "space_group": "R-3m", "property": "orbital make-up of the electronic states", "method": {"name": "r²SCAN, with Löwdin's projections of the states", "program": "our DFT code", "known_error": "In our tests on 61 crystals, our DFT code and VASP agreed within 0.05 eV on a centre and 1 point on a share nine times in ten, but another choice of orbitals often changes a share by 10 to 60% of itself, and typically moves a centre by 0.1 eV, or by 0.3 for an early metal's d and 0.7 for a metal's p."}, "notes": ["Our DFT code projects the states on free atoms' orbitals, made orthogonal by Löwdin's method, and our own script averages over energy, so counts and shares are approximate.", "A shell's centre is the mean energy of the middle 80% of its filled states, over all its element's atoms, and its marks are the means around their 10% and 90% points. Its count includes its share of the bonds, so a formally empty shell has one too.", "Energies are from the Fermi level, and states are counted down to −12 eV, or −17 for In 5s, In 5p and S 3p. A shell may have gaps between its marks, so its centre is a mean and needn't be a level. Weight in a distant band can pull a mark far out, and the centre too.", "Densities of states are of both spins, and are converged to about 5%, except beside narrow peaks and in dips. Those at the Fermi level are averaged over about 0.1 eV, so beside a steep edge they take in its tail.", "The rest of the states lies in shells that aren't named, such as most elements' outer s, or in no orbital, as between the atoms. Most metals' empty p shells aren't projected on, so their neighbours' counts and shares take in part of that weight.", "These states are calculated without spin–orbit coupling, which would split In 5p."], "values": {"filled_shells": {"Pd 4d": {"electrons_per_atom": 9.1, "centre_eV": -3.44, "lower_mark_eV": -5.5, "upper_mark_eV": -1.7}, "In 5s": {"electrons_per_atom": 1.3, "centre_eV": -5.21, "lower_mark_eV": -7.3, "upper_mark_eV": -0.8}, "In 5p": {"electrons_per_atom": 1.6, "centre_eV": -3.67, "lower_mark_eV": null, "upper_mark_eV": -0.7}, "S 3p": {"electrons_per_atom": 4.5, "centre_eV": -4.07, "lower_mark_eV": -6.7, "upper_mark_eV": -1.2}}, "states_at_the_fermi_level_per_eV_per_atom": 0.37, "mean_states_per_eV_per_atom_in_ranges_from_the_fermi_level": {"−1.5 to 0 eV": 0.4, "−0.3 to 0 eV": 0.53, "0 to 0.3 eV": 0.26, "0 to 1.5 eV": 0.28}, "shares_at_the_fermi_level_percent": {"Pd 4d": 42, "S 3p": 30, "In 5s": 13, "In 5p": 9, "the rest": 5}, "states_at_the_fermi_level_per_eV_per_atom_of_its_element": {"Pd 4d": 0.37, "In 5s": 0.17, "In 5p": 0.12, "S 3p": 0.4}}, "structure": {"cell": {"a": 5.803, "c": 13.659}, "sites": [["Pd", "9d", 0.5, 0, 0.5], ["In", "3a", 0, 0, 0], ["In", "3b", 0, 0, 0.5], ["S", "6c", 0, 0, 0.2857]], "relaxed_in": "r²SCAN", "starting_structure": "a calculated one from the Alexandria database"}, "ground_state": {"method": "r²SCAN", "program": "our DFT code", "energy_above_hull_meV_per_atom": 66, "magnetic_order": "none"}, "notes_on_the_results": {"notes": ["Part of In 5p lies far down, among the s bands, which pull its lower mark down to −9.2 eV, so that isn't given as a value.", "Within 1.5 eV of the Fermi level the density of states, per eV and atom and averaged over about 0.1 eV, is highest (0.57) at −0.10 eV. Within 1.5 eV of the Fermi level it is lowest (0.12) at +1.00 eV."]}, "run_times": {"this_property": ["Our DFT code, r²SCAN single point with density of states (7 atoms, 8×8×8 k-mesh, 14×14×14 k-mesh for the density of states): 15 s on 16 vCPUs (AMD EPYC)."]}}